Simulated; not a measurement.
{"formula": "Ti3Ni3PdAs4", "space_group": "Pm", "property": "electric field gradients and quadrupole couplings", "method": {"name": "r²SCAN", "program": "our DFT code", "known_error": "In our tests on 74 crystals, 83 quadrupole couplings of various elements lay typically 10% from the measured ones, and within 25% four times in five, though small ones can be far off."}, "notes": ["The gradients are for atoms at rest. Vzz is the tensor's principal value of largest size. A coupling is the size of eQVzz/h, for the isotope's tabulated quadrupole moment Q (Stone, IAEA, INDC(NDS)-0833, 2021). A site's number counts its element's sites in the structure's order."], "caution": "Some of these results are doubtful; see the notes after them.", "values": {"sites": {"Ti1": {"Vzz_1e21_V_per_m2": -1.91, "asymmetry": 0.23, "isotope": "49Ti", "quadrupole_coupling_size_MHz": 11.4, "highest_NQR_line_MHz": 2.43}, "Ti2": {"Vzz_1e21_V_per_m2": -1.96, "asymmetry": 0.16, "isotope": "49Ti", "quadrupole_coupling_size_MHz": 11.7, "highest_NQR_line_MHz": 2.51}, "Ti3": {"Vzz_1e21_V_per_m2": -3.24, "asymmetry": 0.61, "isotope": "49Ti", "quadrupole_coupling_size_MHz": 19.3, "highest_NQR_line_MHz": 3.98}, "Ni1": {"Vzz_1e21_V_per_m2": -2.19, "asymmetry": 0.92, "isotope": "61Ni", "quadrupole_coupling_size_MHz": 8.57, "highest_NQR_line_MHz": 4.86}, "Ni2": {"Vzz_1e21_V_per_m2": -1.14, "asymmetry": 0.81, "isotope": "61Ni", "quadrupole_coupling_size_MHz": 4.47, "highest_NQR_line_MHz": 2.46}, "Ni3": {"Vzz_1e21_V_per_m2": 1.01, "asymmetry": 0.89, "isotope": "61Ni", "quadrupole_coupling_size_MHz": 3.96, "highest_NQR_line_MHz": 2.23}, "Pd": {"Vzz_1e21_V_per_m2": null}, "As1": {"Vzz_1e21_V_per_m2": 1.88, "asymmetry": 0.01, "Vzz_axis": "at 86° to its shortest bond (to Ni)", "isotope": "75As", "quadrupole_coupling_size_MHz": 14.2, "highest_NQR_line_MHz": 7.09}, "As2": {"Vzz_1e21_V_per_m2": -13.9, "asymmetry": 0.64, "Vzz_axis": "towards a neighbouring Ti", "isotope": "75As", "quadrupole_coupling_size_MHz": 104, "highest_NQR_line_MHz": 55.6}, "As3": {"Vzz_1e21_V_per_m2": 8.38, "asymmetry": 0.52, "Vzz_axis": "towards a neighbouring Ni", "isotope": "75As", "quadrupole_coupling_size_MHz": 63.0, "highest_NQR_line_MHz": 32.9}, "As4": {"Vzz_1e21_V_per_m2": 3.53, "asymmetry": 0.33, "Vzz_axis": "at 55° to its shortest bond (to Ni)", "isotope": "75As", "quadrupole_coupling_size_MHz": 26.5, "highest_NQR_line_MHz": 13.5}}}, "structure": {"cell": {"a": 6.22, "b": 3.706, "c": 7.162, "beta": 90.94}, "sites": [["Ti", "1a", 0, 0, 0], ["Ti", "1a", 0.4915, 0, 0.1372], ["Ti", "1b", 0.5594, 0.5, 0.5046], ["Ni", "1a", 0.4003, 0, 0.7562], ["Ni", "1a", 0.8974, 0, 0.3732], ["Ni", "1b", 0.1797, 0.5, 0.2564], ["Pd", "1b", 0.6673, 0.5, 0.8792], ["As", "1a", 0.2708, 0, 0.4467], ["As", "1a", 0.8098, 0, 0.682], ["As", "1b", 0.2655, 0.5, 0.9279], ["As", "1b", 0.7907, 0.5, 0.2063]], "relaxed_in": "r²SCAN", "starting_structure": "a calculated one from the Open Quantum Materials Database"}, "ground_state": {"method": "r²SCAN", "program": "our DFT code", "energy_above_hull_meV_per_atom": 22, "magnetic_order": "none"}, "notes_on_the_results": {"notes": ["In 10²¹ V/m², Vzz comes out as +1.6 (asymmetry 0.49) at Pd. That isn't given as a value, since it's what is left of large parts that cancel, on which our codes have disagreed.", "By Löwdin's projections, As2's p orbital along the axis of Vzz holds 1.37 electrons, and the two across it 1.23 each on average; As3's p orbital along the axis of Vzz holds 1.26 electrons, and the two across it 1.33 each on average; As4's p orbital along the axis of Vzz holds 1.32 electrons, and the two across it 1.34 each on average. These counts move charge from anions to cations, so they compare only between sites with like neighbours, and to about 0.03 electron. In our tests an imbalance of under 0.2 electron followed the gradient poorly.", "The gradient at Ni1, Ni2 and Ni3 is less sure than the known error says. In our repeats of gradients over 0.3 × 10²¹ V/m² that passed our other checks, our DFT code's and VASP's sizes differed by over a quarter at 17 of 48 sites of Ni and 12 of 44 of Ir, against 4% of all others.", "At Ti1, Ti2, Ti3, Ni1, Ni2 and Ni3, a coarser mesh of k-points may change the gradient by up to a quarter, or by 0.04 × 10²¹ V/m² where it is small.", "Where the asymmetry is near 1, Vzz's sign and axis say little."]}, "run_times": {"this_property": ["Our DFT code, r²SCAN single point with electric field gradients, 2 runs (11 atoms): 32 s (540 k-points) and 78 s (1,080 k-points) on 16 vCPUs (Intel Xeon).", "Our DFT code, r²SCAN single point (11 atoms, 540 k-points): 77 s on 16 vCPUs (Intel Xeon).", "Together these used 50 vCPU-minutes."]}}